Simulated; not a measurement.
{"formula": "Mg2Cd2TeSe3", "space_group": "C2", "property": "lattice thermal conductivity", "of": {"temperature_K": 600}, "method": {"name": "the phonons' Boltzmann equation with three-phonon, four-phonon and isotope scattering, and wave-like tunnelling between branches, on forces from r²SCAN+rVV10", "program": "The DFT code, phono3py 4.13 and FourPhonon 1.3, with our own scripts for the force constants", "known_error": "In our tests near 300 K, some in PBEsol, crystals that were too anharmonic for this method or had imaginary modes came out at 0.3 to 4 times the measured value."}, "notes": ["Mg and Cd are ordered here on sites with like surroundings, over which a real sample may mix them at random. The conductivity is the ordered model's. Scattering by disorder is left out, so the disordered alloy's may be several times lower, above all where it mixes unlike masses.", "An element's sites are numbered in the order in which the structure lists them.", "Wavevectors q are in the reciprocal axes of the conventional cell.", "The values leave out spin–orbit coupling.", "The remaining notes are on the crystal's structure and ground state.", "The gap in r²SCAN+rVV10 is typically 20 to 30% too narrow, by our tests.", "With spin–orbit coupling a gap in r²SCAN+rVV10 is usually too narrow, so it needn't be nearer the real one than the gap without."], "caution": "Some of these results are doubtful; see the notes after them.", "structure": {"cell": {"a": 13.672, "b": 6.128, "c": 6.129, "beta": 116.44}, "sites": [["Mg", "4c", 0.132, 0, 0.3975], ["Cd", "4c", 0.128, 0.4753, 0.8691], ["Te", "2a", 0, 0.7496, 0], ["Se", "2b", 0, 0.2245, 0.5], ["Se", "4c", 0.25, 0.2359, 0.2595]], "relaxed_in": "r²SCAN+rVV10", "starting_structure": "a calculated one from the Open Quantum Materials Database"}, "values": {"conductivity_W_per_m_K": null}, "ground_state": {"method": "r²SCAN+rVV10", "program": "dft", "energy_above_hull_meV_per_atom": 49, "magnetic_order": "none"}, "notes_on_the_results": {"notes": ["The conductivity isn't settled, since in displacements as large as thermal motion's at 600 K the cubic forces are 33.1% of the harmonic ones, and we trust force constants of the lattice at rest only up to 30%. Its phonons' widths are on average 3.7% of their frequencies. The fitted force constants give no imaginary phonon.", "The solution itself came to 1.92 W/(m K), as a mean over directions. That and the figures below may be far off, and count as no values. In our tests, crystals that were too anharmonic mostly came out at 0.4 to 0.9 times their measured conductivities, but CuI at 4 times. The force constants were fitted to the forces in 178 randomly displaced supercells, with Born charges found by perturbation theory with r²SCAN.", "By direction, the solution came to 1.97 W/(m K) along a, 1.84 along b and 1.92 along c, and its principal values are 1.84, 1.92 and 2.02. The lowest lies along b.", "The heat capacity is 1.42 MJ/(m³ K). In displacements as large as classical thermal motion's, the cubic forces are 33% of the harmonic ones. The strongest bonds set that figure, which says little of a loosely held atom. Over all the modes, most of which carry little heat, the phonons' widths are on average 3.7% of their frequencies, and would be 1.9% without four-phonon scattering. Four-phonon collisions make 28% of the scattering of those that carry the heat.", "Half of the heat is carried by phonons below 26 cm⁻¹, and nine tenths below 71, in a spectrum that reaches 311 and whose widest gap runs from 187 to 253. Half is carried by free paths of over 58 nm, in modes that hold 0.54% of the heat capacity. Half is carried by phonons that are faster than 1.9 km/s, and half by those that live longer than 26 ps. These medians follow whichever modes still carry the heat, so more scattering can raise them.", "By frequency, in steps of 20 cm⁻¹ from zero, the shares of the heat are 34, 42, 11, 4, 3 and 2%, with 3% above 120. By branch, counted from the lowest at each wavevector, the first 6 carry 28, 31, 22, 2, 3 and 3%, and the other 18 together 12%.", "These are the 8 modes with the largest shares of the heat on this mesh of 1,210 wavevectors, each with its number of equivalent wavevectors, its frequency, speed and lifetime, and their joint share: branch 3 at q = (0, 0, 1/11), ×2, 21 cm⁻¹, 3.8 km/s, 65 ps, 2.8%; branch 3 at q = (1/5, 0, −1/11), ×2, 22 cm⁻¹, 3.7 km/s, 58 ps, 2.5%; branch 3 at q = (0, 1/11, 0), ×2, 18 cm⁻¹, 3.6 km/s, 65 ps, 2.4%; branch 3 at q = (1/5, 0, 0), ×2, 20 cm⁻¹, 3.5 km/s, 66 ps, 2.4%; branch 3 at q = (0, 1/11, 1/11), ×4, 30 cm⁻¹, 4.0 km/s, 28 ps, 2.2%; branch 2 at q = (0, 1/11, 1/11), ×4, 14 cm⁻¹, 2.4 km/s, 69 ps, 2.0%; branch 3 at q = (1/5, 1/11, 0), ×4, 28 cm⁻¹, 3.5 km/s, 30 ps, 2.0%; branch 2 at q = (0, 1/11, 0), ×2, 10 cm⁻¹, 1.9 km/s, 180 ps, 2.0%. The modes nearest Γ also stand for the longer waves that the mesh misses, so their shares, and those of the lowest frequencies, depend on the mesh. The four-phonon rates are sampled at random, so the lifetime and share of a mode that is scattered mostly that way can be far off.", "It would be 45% higher without four-phonon scattering, 1% higher with one isotope of each element, and 1% lower by relaxation times, which treat every collision as resisting the flow. Tunnelling between modes gives 6% of it, or 0.12 W/(m K), which is left out of the shares of the heat above. Our own correction for the longest sound waves, which phono3py's mesh samples poorly, gives 14% of the conductivity. In grains of 100 nm, whose walls scatter every phonon, it is 1.22 W/(m K), or 64% as much. Of the heat in those grains, tunnelling aside, half is carried below 32 cm⁻¹ and nine tenths below 96, and the lowest three branches carry 69%. With the bulk crystal's tunnelling, the conductivity within such a grain is 1.22 W/(m K) along a, 1.20 along b and 1.24 along c. Tunnelling isn't calculated again for the mean values without four-phonon scattering, with one isotope of each element and in grains, but is held at 0.12 W/(m K).", "By the fitted force constants, the lowest optical mode at Γ is 48 cm⁻¹, with 60% of its kinetic energy on Cd, 21% on Se (16% on Se2) and 16% on Te; and the lowest mode of the waves that double the cell, at q = (1/2, 1/2, 1/2), is 33 cm⁻¹, with 52% of its kinetic energy on Cd, 28% on Te and 18% on Se (12% on Se2). Under 40 cm⁻¹ the fit can be off by tens of cm⁻¹, and can hide a weak instability.", "A separate calculation of its harmonic spectrum, by frozen waves, found no imaginary mode at its own wavevectors."]}, "run_times": {"this_property": ["Drawing of randomly displaced supercells: 1 s on 4 vCPUs (AMD EPYC).", "r²SCAN+rVV10 single point, 162 runs: from 9 s (32 atoms, 2×2×2 k-mesh) to 36 s (40 atoms, 16 k-points) on 16 vCPUs (AMD EPYC), summing to 43 min.", "r²SCAN+rVV10 single point, 20 runs (24 atoms, 9 k-points): 19 to 27 s each on 4 vCPUs (AMD EPYC), summing to 8.2 min.", "r²SCAN DFPT permittivity and Born charges with their ground state (8 atoms, 72 k-points, 7×7×7 k-mesh for the density and further k-points of its own for the field's response): 96 s on 16 vCPUs (Intel Xeon).", "phono3py and FourPhonon, phonon Boltzmann transport with three-phonon scattering and randomly sampled four-phonon processes, after a fit of force constants to given forces (8 atoms, 1,210 three-phonon q-points): 6.1 min on 16 vCPUs (AMD EPYC).", "Together these used 14 vCPU-hours."]}}